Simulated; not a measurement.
{"formula": "Cr2B", "space_group": "Fddd", "property": "dilute substitutional solute", "of": {"solute": "As"}, "method": {"name": "r²SCAN supercell, relaxed in a fixed cell and corrected for its strain", "program": "dft", "known_error": "In pure non-magnetic metals, plain r²SCAN missed 22 measured heats of solution by 0.13 eV on average and up to 0.5, 32 changes of volume by 0.6 Å³ and up to 3.8, with transition metals' the worst, and 18 bindings with a vacancy by 0.07 eV and up to 0.2, and all three heats at saturation were 0.3 to 0.7 eV too high; no compound was checked; no magnet was checked in this functional."}, "notes": ["One atom of As took the place of one of Cr or B in an antiferromagnetic supercell of 96 atoms that repeats every 9.7 Å, and the atoms were relaxed in the fixed cell. Each of three unlike sites was calculated.", "An element's sites are numbered in the order in which the structure lists them.", "The remaining notes are on the crystal's structure and ground state.", "r²SCAN puts the magnetic metals Cr, Fe and Co too low in energy beside many of their compounds, so one that has been made can seem unstable, most of all where that element is among its competing phases.", "r²SCAN can give a metal moments that are too large, or that the real one lacks, and can choose the wrong order."], "caution": "The crystal's structure or ground state is in some doubt; see the notes after the results.", "structure": {"origin_choice": 2, "cell": {"a": 4.228, "b": 7.338, "c": 14.582}, "sites": [["Cr", "16f", 0.125, 0.2908, 0.125], ["Cr", "16g", 0.125, 0.125, 0.5412], ["B", "16g", 0.125, 0.125, 0.2505]], "relaxed_in": "r²SCAN", "starting_structure": "a calculated one from the Materials Project"}, "values": {"heat_of_solution_from_its_element_eV": null, "heat_of_solution_at_saturation_eV": null, "change_of_volume_Å3_per_solute_atom": null}, "ground_state": {"method": "r²SCAN", "program": "dft", "energy_above_hull_meV_per_atom": 58, "magnetic_order": "antiferromagnetic"}, "notes_on_the_results": {"notes": ["With the As on Cr2, a check fails. It changes the moments of atoms over 5.0 Å away by up to 0.4 μB, so the supercell has left the crystal's magnetic state. With the As on B, a check fails. It changes the moments of atoms over 5.2 Å away by up to 0.5 μB, so the supercell has left the crystal's magnetic state. So the numbers below are only as calculated, and none counts as a value.", "Its heat of solution on Cr2 is 1.73 eV, counted from black As (space group Cmce, not its usual form). By these energies the host lies above a mixture of other phases, and so can't grow in equilibrium. The conditions that those would set stand in for its growth, with a chemical potential, counted from the element at 0 K, of 0.00 eV for Cr. The heat would be 1.78 eV on B and 1.92 eV on Cr1. At saturation the heat on Cr2 is 2.53 eV, with chemical potentials, counted from the elements at 0 K, of −0.81 eV for As and 0.00 eV for Cr, in equilibrium with elemental Cr and solid CrAs from the Materials Project. The higher the heat at saturation, the less dissolves. The host lies 58 meV per atom above its competing phases of other formulas, and is taken as level with them for the chemical potentials, which is a convention: setting them by the host and some of those phases could move a heat by many times that much.", "With the As on Cr2, relaxing moves the nearest atoms: 4 B by 0.16 Å outwards; 3 Cr by under 0.01 Å on average. The As ends 0.10 Å off the site, and as nearest neighbours has 4 B at 2.39 Å and 11 Cr at 2.40 to 2.80 Å. By the cell's stress and the host's bulk modulus, each atom of As would swell the crystal by 2.6 Å³, or 28% of a mean atom's volume. The As itself has next to no moment. The cell has a net moment of 0.16 μB.", "On Cr1 the As would change the volume by +4.8 Å³, and has 4 B at 2.30 to 2.44 Å and 10 Cr at 2.43 to 2.76 Å.", "No site between the atoms was calculated. Each cell was relaxed again after the As had been pushed 0.3 Å off its place, so that no symmetry could hold it. That gained no more than 0.02 eV. A lower form may still have been missed. Zero-point motion and the entropy of vibrations are left out.", "The remaining notes are on the crystal's structure and ground state.", "In its magnetic order, a distortion shifts atoms by up to 0.02 Å, which is averaged out in the structure that is given."]}, "run_times": {"this_property": ["Choice of a supercell: 2 s on 16 vCPUs (AMD EPYC).", "r²SCAN single point (12 atoms, 1,280 k-points, spin-polarised): 2.3 min on 16 vCPUs (AMD EPYC).", "r²SCAN single point, 2 runs (12 atoms, 1,280 k-points, spin-polarised): 2.0 to 2.3 min each on 16 vCPUs (AMD EPYC).", "r²SCAN single point, 6 runs (96 atoms, 160 k-points, spin-polarised): 12 to 30 min each on 32 vCPUs, summing to 1.8 h.", "r²SCAN relaxation in a fixed cell, 9 runs (96 atoms, 24 k-points, spin-polarised): from 6.0 min (5 steps) to 13 min (7 steps) on 16 vCPUs, summing to 83 min.", "Together these used 80 vCPU-hours.", "Its runs, timed or not, include those on the perfect crystal, but not any shared ones behind its elements' energies and its competing phases."]}}